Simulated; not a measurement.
{"formula": "Ba3Mg3Zn8", "space_group": "Immm", "property": "orbital make-up of the electronic states", "method": {"name": "r²SCAN, with Löwdin's projections of the states", "program": "our DFT code", "known_error": "In our tests on 61 crystals, our DFT code and VASP agreed within 0.05 eV on a centre and 1 point on a share nine times in ten, but another choice of orbitals often changes a share by 10 to 60% of itself, and typically moves a centre by 0.1 eV, or by 0.3 for an early metal's d and 0.7 for a metal's p."}, "notes": ["Our DFT code projects the states on free atoms' orbitals, made orthogonal by Löwdin's method, and our own script averages over energy, so counts and shares are approximate.", "A shell's centre is the mean energy of the middle 80% of its filled states, over all its element's atoms, and its marks are the means around their 10% and 90% points. Its count includes its share of the bonds, so a formally empty shell has one too.", "In our tests against measurement (in arXiv:1505.05245 and arXiv:2007.11150), r²SCAN put the d states of Zn and Cd 1.6 to 3.2 eV too high.", "Energies are from the Fermi level, and states are counted down to −17 eV. A shell may have gaps between its marks, so its centre is a mean and needn't be a level. Weight in a distant band can pull a mark far out, and the centre too.", "Densities of states are of both spins, and are converged to about 5%, except beside narrow peaks and in dips. Those at the Fermi level are averaged over about 0.1 eV, so beside a steep edge they take in its tail.", "The empty d shell of Ba is projected on for the shares, and not for the counts.", "The d shell of Ba is wide enough to take in part of the neighbours' states, so its weight at the Fermi level can be too high.", "These states are calculated without spin–orbit coupling, which would split Ba 5p."], "caution": "Some of these results are doubtful; see the notes after them.", "values": {"filled_shells": {"Ba 5p": {"electrons_per_atom": 6.0, "centre_eV": -13.63, "lower_mark_eV": -14.1, "upper_mark_eV": -13.3}, "Zn 3d": {"electrons_per_atom": 10.0, "centre_eV": -7.3, "lower_mark_eV": -7.5, "upper_mark_eV": -7.0}}, "states_at_the_fermi_level_per_eV_per_atom": 0.47, "mean_states_per_eV_per_atom_in_ranges_from_the_fermi_level": {"−1.5 to 0 eV": 0.45, "−0.3 to 0 eV": 0.63, "0 to 0.3 eV": 0.51, "0 to 1.5 eV": 0.46}, "shares_at_the_fermi_level_percent": {"Ba 5d": 42, "Zn 3d": 1, "the rest": 58}, "states_at_the_fermi_level_per_eV_per_atom_of_its_element": {"Ba 5d": 0.91, "Zn 3d": 0.005}}, "structure": {"cell": {"a": 4.803, "b": 9.537, "c": 14.539}, "sites": [["Ba", "2a", 0, 0, 0], ["Ba", "4i", 0, 0, 0.2965], ["Mg", "2d", 0.5, 0, 0.5], ["Mg", "4h", 0, 0.1975, 0.5], ["Zn", "8l", 0, 0.2776, 0.1421], ["Zn", "8l", 0, 0.3558, 0.3331]], "relaxed_in": "r²SCAN", "starting_structure": "a calculated one from the Alexandria database"}, "ground_state": {"method": "r²SCAN", "program": "our DFT code", "energy_above_hull_meV_per_atom": 53, "magnetic_order": "none"}, "notes_on_the_results": {"notes": ["Within 1.5 eV of the Fermi level the density of states, per eV and atom and averaged over about 0.1 eV, is highest (0.69) at −0.25 eV. It stays above half of that from −0.97 to +1.38 eV. Within 1.5 eV of the Fermi level it is lowest (0.27) at −1.45 eV.", "The rest of the states lies in shells that aren't named, such as most elements' outer s, or in no orbital, as between the atoms. At the Fermi level it is so large that the named shells are a poor description. Most metals' empty p shells aren't projected on, so their neighbours' counts and shares take in part of that weight.", "The remaining notes are on the crystal's structure and ground state.", "Started from a learned potential's guess instead, DFT relaxes the crystal into another form, with space group Immm and 24.64 Å³ per atom, which is 5 meV per atom lower."]}, "run_times": {"this_property": ["Our DFT code, r²SCAN single point with density of states, 2 runs (14 atoms, 8×8×8 k-mesh, 15×15×15 k-mesh for the density of states): 72 s to 1.7 min each on 16 vCPUs (AMD EPYC).", "Of these, the runs added for the analysis of the shells (methods run: r²SCAN) used 27 vCPU-minutes.", "Of these, the runs added for the analysis of the Fermi level (methods run: r²SCAN) used 19 vCPU-minutes.", "A calculation may also rest on runs that weren't added for it."]}}